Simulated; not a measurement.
{"formula": "FrK2PtO2", "space_group": "Pnnm", "property": "electric field gradients and quadrupole couplings", "method": {"name": "r²SCAN", "program": "dft", "known_error": "In our tests on 74 crystals, none a known magnet or with a U, 83 quadrupole couplings lay typically 10% from the measured ones, but small ones can be far off, and in four salts with nearly degenerate d orbitals Fe's Mössbauer splittings were mostly 1.6 to 3 times too large."}, "notes": ["The gradients are for atoms at rest. Vzz is the tensor's principal value of largest size. A coupling is the size of eQVzz/h, for the isotope's tabulated quadrupole moment Q (Stone, IAEA, INDC(NDS)-0833, 2021).", "Spin–orbit coupling is left out, which can move the gradients at and beside Pt. In our tests it moved some heavy elements' by next to nothing, and Bi's in Bi₂Se₃ by over half.", "We haven't compared a gradient at Fr with measurement, so the known error doesn't cover it.", "The gradients are those of the magnetic state, whose order, uneven filling of the orbitals or slight distortion can give a site a gradient or an asymmetry that the structure's symmetry forbids. Where it makes a site's atoms differ, the largest is given. An NQR line leaves out the hyperfine field of that order, which would split it.", "The remaining notes are on the crystal's structure and ground state.", "Nearly all the compounds of Fr from which the hull is built are copies of like elements' compounds, so a missing competing phase is likelier than usual.", "The magnetic orders were compared without spin–orbit coupling, which is strong on Pt, and can change which is lowest.", "r²SCAN can choose the wrong magnetic order, or give one to a crystal that really has none."], "caution": "The crystal's structure or ground state is in some doubt; see the notes after the results.", "values": {"sites": {"Fr": {"Vzz_1e21_V_per_m2": 34.3, "asymmetry": 0.1}, "K": {"Vzz_1e21_V_per_m2": 4.05, "asymmetry": 0.23, "Vzz_axis": "at 84° to its shortest bond (to O)", "isotope": "39K", "quadrupole_coupling_size_MHz": 5.91, "highest_NQR_line_MHz": 2.98}, "Pt": {"Vzz_1e21_V_per_m2": null}, "O": {"Vzz_1e21_V_per_m2": -8.7, "asymmetry": 0.08, "isotope": "17O", "quadrupole_coupling_size_MHz": 5.38, "highest_NQR_line_MHz": 1.61}}}, "structure": {"cell": {"a": 6.087, "b": 10.478, "c": 4.719}, "sites": [["Fr", "2a", 0, 0, 0], ["K", "4g", 0.4469, 0.2191, 0], ["Pt", "2c", 0, 0.5, 0], ["O", "4g", 0.2096, 0.6394, 0]], "relaxed_in": "r²SCAN", "starting_structure": "a guess, made by putting other elements into another crystal's structure, with its cell estimated from like compounds, by learned potentials and a fit to DFT's volumes"}, "ground_state": {"method": "r²SCAN", "program": "dft", "energy_above_hull_meV_per_atom": 0, "magnetic_order": "ferromagnetic", "kind_of_order_is_decided_in_this_method": false}, "notes_on_the_results": {"notes": ["In 10²¹ V/m², Vzz comes out as +53.3 (asymmetry 0.61) at Pt. That isn't given as a value, since it's what is left of large parts that cancel, on which our codes have disagreed.", "The remaining notes are on the crystal's structure and ground state.", "The magnetic order is undecided, since the lowest states are too close to rank with confidence.", "The gap depends on the order: in r²SCAN and on the same k-points, another state, with opposed spins and no net moment, has a gap that is 0.05 eV wider.", "Without a U, the gap in r²SCAN of a compound with moments on an open d shell can be several times too narrow."]}, "run_times": {"this_property": ["r²SCAN single point with electric field gradients (12 atoms, 126 k-points, spin-polarised): 63 s on 4 vCPUs (Intel Xeon)."]}}